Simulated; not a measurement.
{"material": "P4₂/mnm IrO₂(110) on Pnma Ru₄Si₃(001)", "family": "joints between two conductors", "design": {"substrate": "Ru4Si3", "film": "IrO2", "fit": 1}, "method": "One abrupt interface between two stoichiometric slabs in vacuum, at 0 K, with the film strained to the substrate. Indices are on the axes of each space group's standard setting. Each crystal was relaxed beforehand in r²SCAN+rVV10 in VASP. The learned potential PET-MAD ranked its faces and endings, and with D3 chose the arrangement, and but for magnetic metals and some other magnets set the film's thinning and inner displacements and each slab's far face, which DFT holds as they are. r²SCAN+rVV10 in our DFT code (PAW, 480 eV, dipole correction) relaxed up to 6 Å on each side of the interface, and the same atoms of each slab alone, for up to three pairs of endings. The values are those of the pair with the highest work of separation less the cost of its two cuts, which is the potential's less what the bare slabs gain in DFT.", "check_against_measurements": {"summary": "The works were compared with published values for 30 pairs. The 6 pairs of solid elements, whose values rest on estimated surface energies, were 0.27 J/m² off (root mean square), but the 24 of a metal on a carbide, nitride or boride, mostly measured as liquid drops and then raised by 28% (the median by which the solid metals' calculated surface energies exceed their liquids' measured surface tensions), were 1.3 J/m² too high on average, and their differences hardly beat predicting none (1.15 against 1.26 J/m²). The work functions of 41 faces, nearly all of elements, were 0.31 eV off, and 0.11 eV too low on average. Works between other compounds, and the distance, are unchecked. About a fifth of the library was added after this comparison: most of its magnets, ordered alloys and semimetals, every crystal of over 24 atoms, and those with Pr, Nd or a noble gas.", "properties": {"work of separation": {"bar": "missed, with an error in a change of 1.18 J/m², against a bar of 0.45 and 1.44 for predicting no change", "least_change_taken_as_resolved": "1.45 J/m²"}, "contact potential": {"bar": "missed, with an error in a change of 0.41 eV, against a bar of 0.30 and 0.82 for predicting no change", "least_change_taken_as_resolved": "0.45 eV"}}}, "warnings": ["Only those faces of Ru₄Si₃ that have small cells were tried, so it may have one of lower energy.", "Nothing tests how far the two crystals would react in time, or whether this interface could be grown. Other faces, endings or oxygen contents can give very different values."], "substrate": {"formula": "Ru4Si3", "space_group": "Pnma", "lattice_lengths_A": [5.172, 4.007, 17.111], "face": "(001)", "cells_in_the_ending": 1, "outer_planes_before_relaxing": "RuSi, Ru at 1.0 Å, Si at 1.5 Å, Ru at 2.3 Å", "on_the_relaxed_bare_face": "each element's outermost atom lies at a depth of 0.0 Å for Si and 0.1 Å for Ru", "bare_work_function_eV": 4.57}, "film": {"formula": "IrO2", "space_group": "P4_2/mnm", "lattice_lengths_A": [4.47, 4.47, 3.159], "face": "(110)", "cells_in_the_ending": 1, "outer_planes_before_relaxing": "O, Ir₂O₂ at 1.2 Å, O at 2.4 Å", "on_the_relaxed_bare_face": "each element's outermost atom lies at a depth of 0.0 Å for O and 1.1 Å for Ir", "note": "The lattice lengths are the unstrained crystal's, and the bare levels the strained film's.", "bare_work_function_eV": 6.12}, "fit": "4 cells of IrO₂(110) on 4 of Ru₄Si₃(001), with [001] along [1-10], in 82.9 Å² and 208 atoms; the film is strained by +3.6% and +0.2% in the plane and −1.0% along its normal", "values": {"work_of_separation_J_per_m2": 2.91, "shortest_distance_across_A": 1.64, "contact_potential_eV": 1.55}, "standard_errors": {}, "definitions": {"work_of_separation_J_per_m2": "The energy to part the interface into two relaxed slabs, with the film still strained.", "shortest_distance_across_A": "The shortest distance between an atom of the substrate and one of the film.", "contact_potential_eV": "The film's work function less the substrate's, on the bare faces that join."}, "search": ["the learned potential PET-MAD, with D3's dispersion, relaxed 30 placings of 3 pairs of endings, and has a work of separation of 3.05 J/m² for this one", "Ru₄Si₃ ends, before relaxing and in one cell of its face, in RuSi, Ru at 1.0 Å, Si at 1.5 Å, Ru at 2.3 Å", "IrO₂ ends, before relaxing and in one cell of its face, in O, Ir₂O₂ at 1.2 Å, O at 2.4 Å"], "other_endings": ["in the same DFT with Ru₄Si₃ ending in RuSi, RuSi at 1.1 Å, RuSi at 2.4 Å, which ranks 0.15 J/m² behind: contact potential +1.47 eV and work of separation 2.74 J/m², with a bare work function of 4.65 eV for Ru₄Si₃ and O–Si nearest across (its joined cell's furthest atom, of Si, moved 0.45 Å)", "in the same DFT with Ru₄Si₃ ending in RuSi, RuSi at 1.3 Å, RuSi at 2.4 Å, which ranks 0.17 J/m² behind: contact potential +1.47 eV and work of separation 2.75 J/m², with a bare work function of 4.65 eV for Ru₄Si₃ and O–Si nearest across (its joined cell's furthest atom, of Si, moved 0.48 Å)"], "bonding": "shortest distance across 1.64 Å (O–Si, the film's atom first); contacts within 1.17 times their covalent radii and 0.7 Å of both atoms' shortest: O–Si 3.6 per nm² at 1.64–1.84 Å, O–Ru 7.2 per nm² at 1.95–2.26 Å, Ir–Si 1.2 per nm² at 2.35 Å, Ir–Ru 3.6 per nm² at 2.61–3.00 Å", "structure": {"cell_A": [[4.007, 5.172, 0.0], [-8.014, 10.344, 0.0], [0.0, 0.0, 43.2]], "symbols": "Si Ru Ru Si Si Ru Ru Si Ru Ru Si Ru Ru Si Si Ru Ru Si Si Ru Ru Si Ru Ru Si Ru Ru Si Si Ru Ru Si Si Ru Ru Si Ru Ru Si Ru Ru Si Si Ru Ru Si Si Ru Ru Si Ru Ru Si Ru Ru Si Si Ru Ru Si Si Ru Ru Si Ru Ru Si Ru Ru Si Si Ru Ru Si Si Ru Ru Si Ru Ru Si Ru Ru Si Si Ru Ru Si Si Ru Ru Si Ru Ru Si Ru Ru Si Si Ru Ru Si Si Ru Ru Si Ru Ru Si Ru Ru Si O Ir Ir O O O O Ir Ir O O O O Ir Ir O O O O Ir Ir O O O O Ir Ir O O O O Ir Ir O O O O Ir Ir O O O O Ir Ir O O O O Ir Ir O O O O Ir Ir O O O O Ir Ir O O O O Ir Ir O O O O Ir Ir O O O O Ir Ir O O O O Ir Ir O O O O Ir Ir O O O", "substrate_atoms": 112, "positions_from_the_learned_potential_A": [[-3.0, 9.56, 7.32], [-3.01, 6.87, 7.34], [-1.0, 8.71, 8.39], [-1.0, 5.99, 8.3], [-3.01, 7.73, 9.55], [-3.01, 10.34, 9.67], [-1.0, 6.94, 10.61], [-1.0, 9.66, 10.91], [-3.0, 8.56, 11.81], [-3.01, 5.97, 12.28], [-1.0, 7.12, 13.07], [-1.0, 9.52, 13.5], [-3.01, 7.71, 14.49], [-3.01, 10.32, 14.54], [-1.0, 8.54, 15.74], [-1.0, 6.07, 15.8], [-3.01, 9.45, 16.82], [-3.01, 6.98, 16.89], [-1.01, 5.17, 18.06], [-0.98, 7.82, 18.11], [-2.97, 6.06, 19.08], [-2.99, 8.47, 19.38], [-0.77, 9.6, 20.28], [-1.06, 7.03, 20.77], [-2.95, 5.71, 21.56], [-2.89, 8.95, 21.68], [-0.99, 5.37, 22.91], [-1.4, 7.77, 23.17], [-7.01, 9.56, 7.32], [-3.01, 12.04, 7.34], [-5.01, 8.71, 8.39], [-1.0, 11.16, 8.3], [-3.01, 12.91, 9.55], [-7.01, 10.34, 9.67], [-5.01, 6.94, 10.61], [-5.01, 9.66, 10.91], [-3.0, 13.73, 11.81], [-3.01, 11.14, 12.28], [-5.01, 7.12, 13.07], [-5.01, 9.52, 13.5], [-3.01, 12.88, 14.49], [-7.01, 10.32, 14.54], [-5.01, 8.54, 15.74], [-1.0, 11.24, 15.8], [-7.01, 9.45, 16.82], [-3.01, 12.15, 16.89], [-0.99, 10.4, 18.04], [-5.04, 7.8, 18.12], [-2.98, 11.1, 19.19], [-3.03, 13.55, 19.54], [-5.1, 9.59, 20.31], [-4.89, 6.98, 20.84], [-3.01, 11.29, 21.69], [-2.98, 13.68, 21.96], [-0.87, 10.2, 22.95], [-4.82, 8.27, 22.72], [1.0, 4.39, 7.32], [1.0, 1.69, 7.34], [-5.01, 13.88, 8.39], [-5.01, 11.16, 8.3], [1.0, 2.56, 9.55], [1.0, 5.17, 9.67], [-5.01, 12.12, 10.61], [3.01, 4.48, 10.91], [1.0, 3.39, 11.81], [-7.01, 11.14, 12.28], [-5.01, 12.29, 13.07], [3.01, 4.35, 13.5], [1.0, 2.54, 14.49], [1.0, 5.15, 14.54], [-5.01, 13.71, 15.74], [-5.01, 11.24, 15.8], [1.0, 4.28, 16.82], [1.0, 1.8, 16.89], [-5.01, 10.4, 18.07], [-5.0, 12.97, 18.12], [-7.04, 11.2, 19.1], [0.97, 3.24, 19.6], [2.99, 4.4, 20.33], [-5.1, 12.19, 20.77], [-7.0, 10.95, 21.54], [0.97, 3.61, 22.17], [-5.19, 10.61, 23.04], [-5.02, 13.06, 22.92], [-3.0, 4.39, 7.32], [1.0, 6.87, 7.34], [-1.0, 3.53, 8.39], [3.0, 5.99, 8.3], [1.0, 7.73, 9.55], [-3.01, 5.17, 9.67], [-1.0, 1.77, 10.61], [-1.0, 4.48, 10.91], [1.0, 8.56, 11.81], [1.0, 5.97, 12.28], [-1.0, 1.94, 13.07], [-1.0, 4.35, 13.5], [1.0, 7.71, 14.49], [-3.01, 5.15, 14.54], [-1.0, 3.37, 15.74], [3.01, 6.07, 15.8], [-3.01, 4.28, 16.82], [1.0, 6.98, 16.89], [2.99, 5.19, 18.06], [-1.01, 2.63, 18.12], [0.98, 5.95, 19.13], [1.04, 8.31, 19.54], [-1.08, 4.39, 20.35], [-0.99, 1.78, 20.85], [1.0, 5.91, 21.57], [0.79, 8.46, 22.2], [3.29, 5.07, 23.0], [-1.15, 2.78, 22.91], [-4.96, 12.56, 35.88], [-2.44, 10.62, 34.68], [-5.95, 11.26, 34.77], [-4.39, 10.05, 34.81], [-2.51, 8.59, 34.8], [-4.94, 12.55, 33.54], [-2.44, 10.61, 32.77], [-4.94, 12.55, 31.61], [-3.44, 9.31, 31.6], [-1.88, 8.11, 31.61], [-5.0, 10.52, 31.61], [-2.44, 10.61, 30.42], [-4.94, 12.55, 29.64], [-2.44, 10.6, 28.48], [-5.94, 11.25, 28.44], [-4.39, 10.04, 28.46], [-2.49, 8.58, 28.48], [-4.92, 12.55, 27.24], [-2.42, 10.57, 26.56], [-4.91, 12.46, 25.17], [-3.38, 9.26, 25.38], [-1.84, 8.04, 24.98], [-4.96, 10.43, 25.13], [-2.38, 10.59, 24.21], [-6.96, 9.98, 35.88], [-4.45, 8.03, 34.68], [-3.94, 13.85, 34.77], [-2.38, 12.64, 34.81], [-4.51, 6.01, 34.8], [-6.95, 9.97, 33.54], [-4.44, 8.02, 32.77], [-6.94, 9.96, 31.61], [-1.44, 11.9, 31.6], [-3.89, 5.52, 31.61], [-2.99, 13.11, 31.61], [-4.44, 8.02, 30.42], [-6.94, 9.96, 29.64], [-4.44, 8.02, 28.48], [-3.93, 13.83, 28.44], [-2.38, 12.63, 28.46], [-4.5, 5.99, 28.48], [-6.94, 9.94, 27.23], [-4.41, 7.98, 26.56], [-6.93, 9.92, 25.17], [-1.42, 11.85, 25.4], [-3.84, 5.48, 25.0], [-2.96, 13.06, 25.24], [-4.35, 7.89, 24.24], [-1.95, 6.1, 35.88], [0.56, 4.15, 34.68], [-2.94, 4.8, 34.77], [-1.38, 3.58, 34.81], [0.5, 2.13, 34.8], [-1.94, 6.09, 33.54], [0.57, 4.14, 32.77], [-1.93, 6.08, 31.61], [-0.43, 2.85, 31.6], [1.12, 1.64, 31.61], [-1.99, 4.05, 31.61], [0.57, 4.14, 30.42], [-1.93, 6.08, 29.64], [0.58, 4.15, 28.48], [-2.94, 4.79, 28.44], [-1.38, 3.59, 28.45], [0.53, 2.12, 28.47], [-2.01, 6.12, 27.26], [0.65, 4.14, 26.55], [-1.86, 5.99, 25.23], [-0.36, 2.84, 25.41], [1.16, 1.6, 25.25], [-1.96, 4.01, 25.44], [0.46, 4.26, 24.15], [0.05, 8.69, 35.88], [2.56, 6.74, 34.68], [-0.94, 7.38, 34.77], [0.62, 6.17, 34.81], [2.5, 4.72, 34.8], [0.07, 8.67, 33.54], [2.57, 6.73, 32.77], [0.07, 8.67, 31.61], [1.57, 5.44, 31.6], [3.13, 4.23, 31.61], [0.01, 6.64, 31.61], [2.57, 6.73, 30.42], [0.07, 8.67, 29.64], [2.59, 6.73, 28.48], [-0.94, 7.38, 28.44], [0.63, 6.18, 28.46], [2.53, 4.7, 28.48], [0.03, 8.7, 27.23], [2.66, 6.68, 26.55], [0.14, 8.63, 25.13], [1.58, 5.44, 25.38], [3.14, 4.22, 25.02], [0.06, 6.64, 25.46], [2.65, 6.75, 24.14]], "relaxed_positions_A": [[-3.0, 9.56, 7.32], [-3.01, 6.87, 7.34], [-1.0, 8.71, 8.39], [-1.0, 5.99, 8.3], [-3.01, 7.73, 9.55], [-3.01, 10.34, 9.67], [-1.0, 6.94, 10.61], [-1.0, 9.66, 10.91], [-3.0, 8.56, 11.81], [-3.01, 5.97, 12.28], [-1.0, 7.12, 13.07], [-1.0, 9.52, 13.5], [-3.01, 7.71, 14.49], [-3.01, 10.32, 14.54], [-1.0, 8.54, 15.74], [-1.0, 6.07, 15.8], [-3.01, 9.45, 16.82], [-3.01, 6.98, 16.89], [-1.01, 5.16, 18.07], [-0.97, 7.81, 18.11], [-2.98, 6.06, 19.08], [-2.99, 8.46, 19.39], [-0.76, 9.6, 20.29], [-1.06, 7.04, 20.73], [-2.95, 5.71, 21.6], [-2.9, 8.92, 21.68], [-0.97, 5.41, 22.95], [-1.51, 7.76, 23.24], [-7.01, 9.56, 7.32], [-3.01, 12.04, 7.34], [-5.01, 8.71, 8.39], [-1.0, 11.16, 8.3], [-3.01, 12.91, 9.55], [-7.01, 10.34, 9.67], [-5.01, 6.94, 10.61], [-5.01, 9.66, 10.91], [-3.0, 13.73, 11.81], [-3.01, 11.14, 12.28], [-5.01, 7.12, 13.07], [-5.01, 9.52, 13.5], [-3.01, 12.88, 14.49], [-7.01, 10.32, 14.54], [-5.01, 8.54, 15.74], [-1.0, 11.24, 15.8], [-7.01, 9.45, 16.82], [-3.01, 12.15, 16.89], [-0.99, 10.38, 18.04], [-5.05, 7.81, 18.13], [-2.99, 11.08, 19.21], [-3.03, 13.49, 19.63], [-5.11, 9.58, 20.34], [-4.91, 6.97, 20.86], [-3.07, 11.27, 21.71], [-2.96, 13.7, 22.03], [-1.02, 10.33, 22.87], [-4.77, 8.25, 22.79], [1.0, 4.39, 7.32], [1.0, 1.69, 7.34], [-5.01, 13.88, 8.39], [-5.01, 11.16, 8.3], [1.0, 2.56, 9.55], [1.0, 5.17, 9.67], [-5.01, 12.12, 10.61], [3.01, 4.48, 10.91], [1.0, 3.39, 11.81], [-7.01, 11.14, 12.28], [-5.01, 12.29, 13.07], [3.01, 4.35, 13.5], [1.0, 2.54, 14.49], [1.0, 5.15, 14.54], [-5.01, 13.71, 15.74], [-5.01, 11.24, 15.8], [1.0, 4.28, 16.82], [1.0, 1.8, 16.89], [-5.03, 10.37, 18.08], [-4.98, 12.96, 18.14], [-7.05, 11.2, 19.13], [0.96, 3.23, 19.66], [2.99, 4.39, 20.36], [-5.09, 12.18, 20.79], [-7.02, 10.96, 21.6], [0.95, 3.61, 22.21], [-5.19, 10.57, 23.06], [-5.03, 13.06, 22.97], [-3.0, 4.39, 7.32], [1.0, 6.87, 7.34], [-1.0, 3.53, 8.39], [3.0, 5.99, 8.3], [1.0, 7.73, 9.55], [-3.01, 5.17, 9.67], [-1.0, 1.77, 10.61], [-1.0, 4.48, 10.91], [1.0, 8.56, 11.81], [1.0, 5.97, 12.28], [-1.0, 1.94, 13.07], [-1.0, 4.35, 13.5], [1.0, 7.71, 14.49], [-3.01, 5.15, 14.54], [-1.0, 3.37, 15.74], [3.01, 6.07, 15.8], [-3.01, 4.28, 16.82], [1.0, 6.98, 16.89], [3.0, 5.17, 18.07], [-1.02, 2.63, 18.14], [0.98, 5.93, 19.13], [1.05, 8.26, 19.64], [-1.08, 4.4, 20.38], [-1.03, 1.78, 20.88], [0.98, 5.91, 21.6], [0.68, 8.46, 22.31], [3.28, 5.07, 23.07], [-1.22, 2.81, 22.93], [-4.87, 12.6, 35.95], [-2.35, 10.65, 34.75], [-5.86, 11.3, 34.84], [-4.3, 10.08, 34.88], [-2.42, 8.63, 34.87], [-4.85, 12.59, 33.61], [-2.35, 10.64, 32.84], [-4.85, 12.58, 31.68], [-3.35, 9.35, 31.67], [-1.79, 8.14, 31.68], [-4.91, 10.56, 31.68], [-2.35, 10.64, 30.49], [-4.85, 12.58, 29.71], [-2.35, 10.63, 28.56], [-5.85, 11.29, 28.52], [-4.3, 10.08, 28.54], [-2.4, 8.61, 28.56], [-4.84, 12.59, 27.33], [-2.35, 10.59, 26.65], [-4.85, 12.49, 25.24], [-3.32, 9.3, 25.46], [-1.76, 8.09, 25.03], [-4.89, 10.47, 25.21], [-2.29, 10.62, 24.32], [-6.87, 10.01, 35.95], [-4.36, 8.06, 34.75], [-3.86, 13.88, 34.84], [-2.29, 12.67, 34.88], [-4.42, 6.04, 34.87], [-6.86, 10.0, 33.61], [-4.35, 8.06, 32.84], [-6.85, 10.0, 31.68], [-1.35, 11.94, 31.67], [-3.8, 5.56, 31.68], [-2.9, 13.14, 31.68], [-4.35, 8.06, 30.49], [-6.85, 9.99, 29.71], [-4.35, 8.05, 28.56], [-3.84, 13.87, 28.52], [-2.29, 12.66, 28.54], [-4.41, 6.03, 28.56], [-6.84, 9.97, 27.32], [-4.33, 8.03, 26.64], [-6.86, 9.96, 25.3], [-1.34, 11.87, 25.51], [-3.75, 5.51, 25.28], [-2.89, 13.09, 25.36], [-4.31, 7.9, 24.33], [-1.86, 6.13, 35.95], [0.65, 4.18, 34.75], [-2.85, 4.83, 34.84], [-1.29, 3.62, 34.88], [0.59, 2.16, 34.87], [-1.85, 6.12, 33.61], [0.66, 4.18, 32.84], [-1.85, 6.12, 31.68], [-0.34, 2.88, 31.67], [1.21, 1.68, 31.68], [-1.9, 4.09, 31.68], [0.66, 4.18, 30.49], [-1.85, 6.11, 29.71], [0.68, 4.19, 28.56], [-2.85, 4.82, 28.53], [-1.28, 3.62, 28.54], [0.62, 2.16, 28.55], [-1.89, 6.15, 27.37], [0.73, 4.18, 26.62], [-1.8, 6.05, 25.34], [-0.28, 2.89, 25.5], [1.23, 1.64, 25.38], [-1.86, 4.06, 25.56], [0.51, 4.28, 24.23], [0.14, 8.72, 35.95], [2.65, 6.77, 34.75], [-0.85, 7.42, 34.84], [0.71, 6.21, 34.88], [2.59, 4.75, 34.87], [0.16, 8.71, 33.61], [2.66, 6.76, 32.84], [0.16, 8.7, 31.68], [1.66, 5.47, 31.67], [3.22, 4.26, 31.68], [0.1, 6.68, 31.68], [2.66, 6.76, 30.49], [0.16, 8.7, 29.71], [2.68, 6.76, 28.55], [-0.84, 7.41, 28.52], [0.73, 6.21, 28.54], [2.62, 4.74, 28.55], [0.12, 8.72, 27.32], [2.73, 6.71, 26.62], [0.23, 8.68, 25.27], [1.64, 5.49, 25.44], [3.21, 4.27, 25.13], [0.13, 6.68, 25.52], [2.74, 6.83, 24.2]], "largest_force_eV_per_A": 0.12}, "run_times": ["structure search with the learned potential PET-MAD and D3 (208 atoms): 638 s on 16 vCPUs (AMD EPYC).", "r²SCAN+rVV10 relaxation of a slab in our DFT code, 7 runs (96 to 208 atoms): 156 to 3,826 s each on 16 vCPUs (AMD EPYC, Intel Xeon).", "r²SCAN+rVV10 single point of a slab in our DFT code, 3 runs (208 atoms): 431 to 919 s each on 60 vCPUs (AMD EPYC, Intel Xeon).", "r²SCAN+rVV10 single point of a slab in our DFT code, 4 runs (96 to 112 atoms): 119 to 244 s each on 16 vCPUs (AMD EPYC)."]}